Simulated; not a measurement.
{"material": "amorphous Si₈₉Ca₁₁ oxynitride with 52% N", "nominal_atomic_percent": {"Ca": 4.4, "N": 31.2, "O": 28.8, "Si": 35.6}, "how_its_cells_were_made": "The learned potential PET-MAD-S 1.6 cooled 6 melts of about 102 atoms (starting temperature 3800 to 4300 K) at 85 to 94 K/ps, with its pressure corrected to DFT's, to 45% of their starting temperature, and then to 300 K in a few ps. VASP, in r²SCAN+rVV10 without spin, then relaxed each glass's atoms and volume at 0 K. Springs kept the hot anions from pairing. So fast a quench leaves more disorder than a real glass has, and the composition may really crystallise or unmix.", "cell": "Number 2 of 6. One cell's values scatter about the glass's.", "atoms_in_the_cell": {"Ca": 4, "N": 32, "O": 30, "Si": 37}, "structure": {"method": "A learned potential's quench, last relaxed in r²SCAN+rVV10 by our DFT code.", "cubic_cell_side_angstrom": 10.694, "positions_angstrom": {"Ca": [[6.76, 5.77, 8.32], [5.7, 5.56, 4.9], [2.35, 9.13, 9.67], [2.02, 3.5, 4.95]], "N": [[2.01, 0.65, 2.91], [3.42, 2.47, 1.39], [6.35, 9.39, 7.17], [1.61, 6.33, 7.03], [3.41, 8.56, 6.94], [10.04, 0.89, 4.33], [1.96, 0.08, 5.23], [0.52, 8.63, 6.32], [8.28, 1.67, 5.95], [0.84, 6.75, 4.22], [10.16, 5.07, 8.3], [10.4, 0.54, 6.93], [2.81, 6.71, 2.18], [4.3, 5.56, 7.54], [7.64, 0.62, 9.23], [3.86, 2.8, 9.11], [1.81, 4.68, 1.19], [5.96, 2.5, 10.56], [6.5, 6.42, 10.55], [4.52, 10.35, 2.77], [6.5, 8.6, 4.25], [1.42, 6.85, 9.97], [7.03, 0.63, 3.93], [6.48, 0.21, 1.05], [5.85, 2.62, 2.63], [6.34, 6.24, 2.84], [9.31, 10.38, 0.86], [0.87, 1.78, 0.65], [8.61, 9.48, 5.54], [4.64, 10.44, 5.2], [10.61, 3.38, 5.97], [3.73, 0.45, 0.12]], "O": [[8.14, 3.44, 9.34], [8.94, 9.14, 8.01], [2.0, 1.04, 8.18], [1.47, 10.1, 0.8], [3.71, 2.0, 4.18], [6.16, 3.13, 5.29], [3.24, 3.02, 6.83], [7.27, 9.03, 9.91], [0.12, 7.1, 1.67], [3.43, 6.33, 5.07], [10.29, 3.6, 2.39], [4.78, 4.89, 1.1], [9.75, 6.14, 6.0], [2.67, 8.58, 4.36], [4.94, 8.76, 0.38], [8.14, 3.32, 3.71], [8.87, 7.41, 3.42], [8.08, 4.27, 6.73], [8.23, 2.18, 1.41], [6.36, 2.6, 7.8], [10.43, 2.39, 8.81], [7.25, 8.42, 1.61], [7.04, 6.95, 6.31], [10.26, 4.15, 0.04], [2.02, 4.49, 8.8], [0.16, 9.23, 3.37], [4.36, 0.42, 7.75], [0.24, 10.52, 9.42], [7.76, 4.62, 1.38], [3.68, 4.31, 3.32]], "Si": [[6.84, 2.35, 3.98], [10.45, 7.67, 3.14], [2.3, 0.94, 1.24], [8.45, 0.31, 4.78], [4.19, 2.77, 2.84], [9.72, 4.65, 6.66], [7.03, 2.22, 9.25], [3.29, 6.71, 6.76], [7.19, 8.49, 5.84], [9.74, 3.75, 9.29], [6.64, 1.89, 1.3], [0.4, 1.02, 8.35], [3.34, 0.32, 4.06], [6.41, 8.0, 0.28], [5.75, 10.12, 3.94], [0.61, 3.44, 1.07], [0.75, 10.69, 3.86], [3.41, 1.72, 7.88], [8.68, 3.55, 2.19], [7.87, 10.46, 0.15], [7.27, 7.61, 3.03], [3.45, 4.17, 8.13], [4.87, 10.27, 1.1], [0.07, 0.18, 0.35], [1.4, 6.4, 0.93], [1.07, 5.81, 8.66], [2.12, 9.2, 5.81], [7.49, 9.82, 8.39], [9.86, 9.62, 6.72], [4.72, 9.85, 6.76], [2.5, 7.07, 3.82], [4.26, 2.15, 10.61], [0.45, 6.94, 5.9], [3.35, 5.08, 1.86], [10.01, 1.83, 5.82], [7.26, 2.86, 6.49], [6.35, 5.52, 1.31]]}}, "density": {"method": "The volume that VASP's r²SCAN+rVV10 gave after the learned potential's quench.", "known_error": "It was 4% from the measured density (root mean square) in 45 oxide glasses and dense films.", "g_per_cm3": 2.89}, "thermal_conductivity": {"method": "Calculated by the harmonic theory of Allen and Feldman, in r²SCAN+rVV10 without spin, by our plane-wave PAW DFT code. That relaxed the cell's atoms again at its volume, to 0.003 eV/Å, and found its force constants by perturbation theory, at 500 eV and Γ. They were interpolated to 4×4×4 wavevectors, with the long-ranged forces of the Born charges. A mode's diffusivity sums its couplings to the others by the heat flux, and we gave that sum's delta function a Gaussian's standard deviation of 1.6 meV, which is four spacings of the lower half of the modes. The modes have Bose–Einstein statistics, and the structure is frozen at every temperature. Anharmonicity, the long free paths of sound waves, any electrons' heat and a film's interfaces are left out.", "known_error": "It usually reads low, and it failed its check on films. For about 55 bulk oxide glasses at room temperature, it gave a median 0.8 of the measured value, and 0.65 to 1.1 for eight in ten. About a quarter of those were measured as diffusivities, which we multiplied by our own heat capacities. For 19 oxide and nitride films the median was 0.8 too, but that range was 0.5 to 1.6, and it predicted the changes between one laboratory's films no better than assuming none. In–Zn and In–Ga–Zn oxides read 0.45 to 0.75, and no oxide of Hf or Zr could be checked. Other temperatures are nearly unchecked, and the cold values can be much lower still, as Si₃N₄'s was at 100 K.", "cautions": ["Some of these results are doubtful; see the notes after them."], "at_300_k_w_per_m_k": 1.04, "along_x_y_and_z_at_300_k_w_per_m_k": [1.09, 0.974, 1.06], "by_temperature_w_per_m_k": {"100 K": 0.425, "150 K": 0.65, "200 K": 0.819, "250 K": 0.945, "300 K": 1.04, "400 K": 1.17, "500 K": 1.26, "600 K": 1.31}, "notes_on_the_results": {"cautions": ["In this cell, halving or doubling the Gaussian changes the value at 100 K by 10%."]}}, "dielectric_response": {"method": "Perturbation theory in r²SCAN+rVV10 by our DFT code, on a shifted 2×2×2 mesh, with the ions' part from the harmonic modes at Γ. One soft mode can dominate that part in a cell.", "known_error": "These weren't themselves checked against measurements. In 356 oxide cells both constants were a median 2% above those of a method in VASP, whose static constant erred by about 25% against measured oxides. That one was 1.6 to 1.8 times too high for five of nine films with much La or Zr, and only 0.4 to 0.6 of the four highest measured constants, those of Nb₂O₅, SrTa₂O₆, LaLuO₃ and a bismuth borate.", "electronic_dielectric_constant": 3.29, "static_dielectric_constant": 8.52, "mean_born_charges_e": {"Ca": 2.54, "N": -2.24, "O": -1.9, "Si": 3.2}}, "run_times": ["r²SCAN+rVV10 relaxation, perturbation theory with a field and Allen–Feldman sums in our DFT code (103 atoms): 394 s on 16 vCPUs (AMD EPYC)."]}